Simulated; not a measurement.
{"formula": "Li2AcPuF8", "space_group": "I-4", "property": "band gap", "method": {"name": "HSE06, without phonons or spin–orbit coupling", "program": "dft", "known_error": "We have no test on such magnets, and in our tests on four magnetic dioxides of actinides HSE06 missed the measured gap by 0.3 eV on average."}, "notes": ["Spin–orbit coupling, which is left out, splits a partly filled f shell, and may change this gap markedly.", "Coordinates of k are in the reciprocal axes of the conventional cell.", "The remaining notes are on the crystal's structure and ground state.", "A partly filled 5f shell has several states in r²SCAN, and a calculation can end in one that is up to 0.1 eV per atom above the lowest, with another gap and another ranking of the magnetic orders.", "r²SCAN puts the filled 5f levels of plutonium too high and the empty ones too low, so the real gap may be much wider than r²SCAN's, as it was by 1.5 to 2 eV in our tests of three dioxides.", "r²SCAN can choose the wrong magnetic order, or give one to a crystal that really has none."], "caution": "The crystal's structure or ground state is in some doubt; see the notes after the results.", "structure": {"cell": {"a": 5.332, "c": 11.782}, "sites": [["Li", "2a", 0, 0, 0], ["Li", "2c", 0, 0.5, 0.25], ["Ac", "2b", 0, 0, 0.5], ["Pu", "2d", 0, 0.5, 0.75], ["F", "8g", 0.1406, 0.2689, 0.916], ["F", "8g", 0.1585, 0.7713, 0.3263]], "relaxed_in": "r²SCAN", "starting_structure": "a calculated one from the Alexandria database"}, "values": {"band_gap_eV": 3.72, "gap_type": "direct", "valence_top_at": "zone-boundary point k = (0.5, 0, 0.5)", "conduction_bottom_at": "zone-boundary point k = (0.5, 0, 0.5)", "least_direct_gap_eV": 3.72, "band_gap_with_spin_orbit_eV": null}, "ground_state": {"method": "r²SCAN", "program": "dft", "energy_above_hull_meV_per_atom": 64, "band_gap_eV": 1.01, "band_gap_with_spin_orbit_eV": 0.85, "magnetic_order": "ferromagnetic", "kind_of_order_is_decided_in_this_method": false}, "notes_on_the_results": {"notes": ["Both edges belong to the majority spin.", "The valence bands are as high at the zone-boundary point k = (0.5, 0.5, 0), to within 0.01 eV.", "The conduction bands are as low at the zone-boundary point k = (0, 0, 1), to within 0.01 eV.", "HSE06 with spin–orbit coupling isn't set up here for magnets. The change that the coupling makes in r²SCAN would leave a gap of 3.56 eV, but what it does to this partly filled shell there needn't hold in HSE06.", "The remaining notes are on the crystal's structure and ground state.", "The ground state's moments on plutonium are the spins alone, without the orbital moments that spin–orbit coupling brings. The real moments on plutonium, and their order, may be quite different, or they may vanish.", "The magnetic order is undecided, since the lowest states are too close to rank with confidence.", "A distortion to a lower symmetry strains the crystal by up to 0.4% and shifts atoms by up to 0.03 Å, which is averaged out in the structure that is given.", "A run with spin–orbit coupling can settle in several states, so it was started both afresh and from the saved density of a run without the coupling. The start from the density gives the values with the coupling, since it ended 182 meV per Pu atom below the fresh start, which had a gap of 0.15 eV. These starts can't rule out a still lower state. Each run that read the density was on the DFT code, and its time includes a repeat of the run that saved it."]}, "run_times": {"this_property": ["HSE06 single point with band energies, 2 runs (12 atoms, 45 k-points, bands at 8 k-points, spin-polarised): 4.6 to 9.2 min each on 16 vCPUs.", "PBEsol+U single point, 2 runs (12 atoms, 16 k-points, spin-polarised): 9 to 15 s each on 4 vCPUs (Intel Xeon).", "PBEsol+U search for the lowest filling of the orbitals (12 atoms, 16 k-points, spin-polarised, light settings): 27 s on 4 vCPUs (Intel Xeon).", "Together these used 3.7 vCPU-hours."]}}